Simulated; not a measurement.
{"fragment": "CH3CCHCCH2", "formula": "C5H6", "face": "Al₃Sc(111)", "about": "Part of a network of reactions for the thermal atomic layer deposition of Al3Sc on itself. The slab was cut from the crystal at rev-vdW-DF2's lattice (a = 4.094 Å), and is 7.3 Å thick, with its lowest 50% of atoms held and Al and Sc outermost. In rev-vdW-DF2 it had the lowest surface energy of 9 endings of 5 low-index faces that aren't polar, each in its smallest cell, at chemical potentials midway between those of the film's equilibria with its two neighbouring solids. In rev-vdW-DF2's tests of this slab with Cl, CO and an adatom, a finer k-mesh than the energies' moved an energy of adsorption by up to 0.03 eV (2.3%), a wider cell (where the site was the same) by 0.04 eV (2.8%), and more held layers by 0.11 eV (7.6%), where the percentages are of those energies' mean size.", "method": "Plane-wave PAW DFT. rev-vdW-DF2 made the structures and vibrations, from starts that learned potentials proposed, and r²SCAN+rVV10, optB88-vdW and RPBE are single points on those structures. optB88-vdW is close kin to rev-vdW-DF2, so their agreement shows little, and RPBE has no dispersion, so it binds large fragments too weakly. A star marks what is adsorbed. Each fragment is alone in its cell on a clean face, where a film that grows is crowded and rough. Energies are electronic, with no zero-point energy unless they say so. The slab is Al48Sc16, with its lowest 32 atoms held, in a cell of 1.16 nm² by 25 Å, with a dipole correction. Its k-mesh is 2×2 shifted for structures and 3×3 shifted for energies, which are extrapolated from a Gaussian smearing of 0.2 eV. Each energy had a search for lower electronic states. rev-vdW-DF2's also tested for a magnet, and the other methods have spin only where it found one. Free molecules and solids were relaxed in rev-vdW-DF2 too, in cells and meshes of their own, and each method has one cutoff for them and the slab. Atoms count as bonded within 1.22 times the sum of their covalent radii plus 0.1 Å, and hollows of different stacking aren't told apart. Wavenumbers are with the slab held still, so by the reduced mass the stretch of a bond to one of its atoms is too low, by up to about half where that atom is much the lighter.", "search": "The learned potential PET-MAD relaxed 112 starts, which were made by docking it at random sites. It then tried 96 changes to the lowest. Another learned potential relaxed 144 more starts. DFT relaxed 5 of the proposed structures.", "known_errors": ["Against 9 binding energies of H, O and small molecules on Ru, Rh and Ir, derived from measurements, the mean absolute error was 0.33 eV (29% of the mean size) in rev-vdW-DF2, 0.49 (43%) in r²SCAN+rVV10, 0.33 (29%) in optB88-vdW and 0.29 (25%) in RPBE. In rev-vdW-DF2, all of them were too strong. RPBE's error is mostly that of NH₃ and two alkanes, which it binds too weakly or not at all. In rev-vdW-DF2, 7 differences between them of over 0.2 eV (0.61 on average) were 25% off, and 100% had the right sign. So rev-vdW-DF2 missed our pass mark (0.2 eV and 25%, with differences under 50% off and 85% right in sign). Trends between faces are barely tested. No measured case had a halogen, a precursor or a large ligand, or was on Mo or a compound.", "A random 75 early fragments were searched again, about three times as hard and from another seed. In rev-vdW-DF2 that found a state over 0.1 eV lower (3% of a mean formation energy) in 6 of them, by at most 0.8 eV. The larger ones among them had had about 50 to 65 starts on PET-MAD, where later ones have 112."], "first_starts_that_became_something_else_on_PET-MAD": {"cyclo[C(CH2)C(CH3)CH]*": 3, "CH3CCH* + CH2C*": 1, "cyclo[C(CH3)CH2CCH]*": 1}, "formation_energy_eV": {"reaction": "5 CH4(g) → CH3CCHCCH2* + 7 H2(g)", "rev-vdW-DF2": 4.77, "r²SCAN+rVV10": 5.39, "optB88-vdW": 4.69, "RPBE": 6.49, "range": "1.80 eV, 34% of their mean size (0.70 eV without RPBE)", "signs": "agree"}, "in_rev-vdW-DF2": {"bonded": "C to 1 Sc (×2); C to 1 Al and 1 Sc; C to 1 Al; C to 2 Al and 1 Sc; H to 1 Sc", "bonds_to_the_slab_Å": {"C1–Sc(s)": [2.49], "C4–Al(s)": [2.02], "C4–Sc(s)": [2.49], "C5–Al(s)": [2.24], "C7–Al(s)": [2.13, 2.15], "C7–Sc(s)": [2.37], "C8–Sc(s)": [2.6], "H10–Sc(s)": [2.15]}, "own_bonds_Å": {"C1–C4": 1.4, "C4–C5": 1.43, "C5–C7": 1.47, "C7–C8": 1.53}, "bader_charge_e": -2.39, "bader_charges_e": {"C1": -0.26, "C4": -0.74, "C5": -0.28, "C7": -1.1, "C8": -0.02}, "work_function_eV": {"clean": 4.43, "with_it": 4.09}, "d_band_centre_of_the_bonded_atoms_when_clean_eV": 1.95, "largest_move_of_a_slab_atom_Å": 0.29, "wavenumbers_cm-1": "123 146 183 205 238 253 291 328 374 406 500 529 592 728 831 901 971 976 1054 1124 1178 1265 1353 1358 1386 1434 1508 2701 2916 2932 2963 2978 3068", "poses_and_their_eV_above_it_on_the_structures_mesh": [["C to 1 Al and 1 Sc; C to 2 Al and 1 Sc (×2); C to 1 Al; C to 1 Sc; H to 1 Sc", -0.01], ["C to 1 Sc (×2); C to 1 Al and 1 Sc; C to 1 Al; C to 2 Al and 1 Sc; H to 1 Sc", 0.0], ["C to 1 Al; C to 2 Al and 1 Sc; C to 1 Sc; C to 1 Al and 1 Sc", 0.0]], "structure_Å": "C1 0.00 0.00 2.20; H2 0.69 0.35 2.98; H3 -0.25 -1.06 2.26; C4 -0.86 0.89 1.53; C5 -0.85 2.28 1.85; H6 -0.26 2.55 2.74; C7 -1.67 3.39 1.33; C8 -1.77 4.50 2.37; H9 -0.83 4.65 2.92; H10 -2.07 5.52 2.01; H11 -2.57 4.27 3.10; Sc(s) 0.99 0.38 -0.05; Al(s) -1.99 0.29 -0.03; Al(s) -0.19 3.02 -0.17; Sc(s) -1.83 5.27 -0.11; Al(s) -3.31 2.79 0.08"}, "run_times": ["a search for a fragment's poses with the learned potential PET-MAD (75 atoms): 549 s on 16 vCPUs (AMD EPYC).", "relaxations with a learned potential, and not DFT (75 atoms): 43 s on one shared H100.", "rev-vdW-DF2 relaxation of a slab, 6 runs (64 to 75 atoms): 17 to 175 s each on 16 vCPUs (AMD EPYC, Intel Xeon).", "rev-vdW-DF2 single point on a slab, with a search for lower electronic states, 4 runs (64 to 75 atoms): 14 to 426 s each on 16 vCPUs (AMD EPYC, Intel Xeon).", "r²SCAN+rVV10 single point on a slab, with a search for lower electronic states, 2 runs (64 to 75 atoms): 59 to 74 s each on 16 vCPUs (AMD EPYC).", "optB88-vdW single point on a slab, with a search for lower electronic states, 2 runs (64 to 75 atoms): 23 to 118 s each on 16 vCPUs (AMD EPYC, Intel Xeon).", "RPBE single point on a slab, with a search for lower electronic states, 2 runs (64 to 75 atoms): 12 to 118 s each on 16 vCPUs (AMD EPYC, Intel Xeon).", "rev-vdW-DF2 force constants of an adsorbate by finite differences in the DFT code, 2 runs (75 atoms): 306 to 349 s each on 16 vCPUs (AMD EPYC, Intel Xeon)."]}